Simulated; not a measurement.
{"material": "amorphous Zr₃₆Hf₂₆Nb₂₃Sr₁₅ oxide", "nominal_atomic_percent": {"Hf": 8.77, "Nb": 7.76, "O": 66.27, "Sr": 5.06, "Zr": 12.14}, "how_its_cells_were_made": "The learned potential PET-MAD-S 1.6 cooled 6 melts of about 101 atoms (starting temperature 3900 to 4400 K) at 85 to 96 K/ps, with its pressure corrected to DFT's, to 45% of their starting temperature, and then to 300 K in a few ps. VASP, in r²SCAN+rVV10 without spin, then relaxed each glass's atoms and volume at 0 K. Springs kept the hot anions from pairing. So fast a quench leaves more disorder than a real glass has, and the composition may really crystallise or unmix.", "cell": "Number 6 of 6. One cell's values scatter about the glass's.", "atoms_in_the_cell": {"Hf": 9, "Nb": 8, "O": 67, "Sr": 5, "Zr": 12}, "structure": {"method": "A learned potential's quench, last relaxed in r²SCAN+rVV10 by our DFT code.", "cubic_cell_side_angstrom": 11.18, "positions_angstrom": {"Hf": [[4.82, 10.89, 5.6], [5.88, 2.4, 10.94], [7.82, 7.23, 8.81], [5.28, 5.37, 8.6], [4.75, 7.24, 5.46], [8.55, 3.83, 9.9], [10.28, 6.34, 10.91], [2.31, 10.71, 3.46], [1.15, 7.28, 5.39]], "Nb": [[0.91, 2.25, 2.06], [10.37, 0.61, 9.63], [7.72, 1.7, 5.22], [6.58, 7.51, 0.63], [3.01, 7.35, 2.01], [0.69, 5.03, 7.7], [3.37, 2.25, 7.81], [2.23, 10.16, 7.28]], "O": [[2.04, 0.78, 7.95], [4.09, 2.13, 9.69], [7.0, 0.38, 2.41], [0.49, 9.77, 3.44], [0.37, 5.2, 0.97], [9.25, 10.87, 10.72], [9.56, 1.46, 4.94], [4.72, 0.97, 7.26], [0.8, 0.41, 10.51], [3.99, 9.67, 7.41], [0.84, 3.72, 3.21], [1.82, 3.49, 8.03], [1.63, 6.74, 3.31], [9.16, 7.92, 7.23], [7.02, 8.91, 7.99], [10.49, 7.0, 4.44], [9.29, 4.75, 3.29], [6.7, 0.67, 10.7], [9.11, 4.8, 0.41], [1.8, 2.9, 0.44], [2.05, 0.6, 1.7], [0.96, 1.12, 3.81], [10.36, 10.73, 8.11], [7.34, 2.71, 3.57], [4.67, 7.48, 0.9], [4.39, 6.64, 7.32], [0.77, 9.23, 6.31], [9.77, 2.36, 9.27], [10.39, 1.61, 1.91], [3.2, 2.6, 5.92], [8.27, 7.22, 10.89], [7.79, 7.6, 4.71], [10.2, 7.26, 1.74], [7.3, 3.1, 6.29], [0.57, 6.96, 7.41], [9.18, 9.83, 4.66], [7.03, 5.91, 7.59], [4.71, 3.74, 7.54], [1.62, 9.18, 8.77], [2.7, 9.16, 2.18], [5.7, 9.04, 5.45], [6.77, 5.77, 1.86], [4.34, 11.12, 3.55], [5.67, 1.49, 4.92], [3.6, 10.39, 10.37], [4.48, 1.4, 1.0], [3.64, 5.34, 9.83], [3.33, 5.21, 1.62], [7.92, 2.71, 0.33], [2.98, 8.02, 5.33], [10.42, 4.26, 6.97], [5.87, 3.43, 1.55], [6.46, 9.26, 11.01], [7.43, 8.54, 2.04], [10.55, 8.15, 9.99], [4.37, 3.28, 3.61], [9.24, 5.61, 9.18], [6.56, 3.86, 9.59], [0.68, 5.45, 9.65], [6.02, 6.86, 9.86], [9.47, 10.08, 2.04], [4.39, 6.9, 3.4], [2.02, 7.16, 0.37], [5.54, 5.26, 4.91], [1.52, 5.31, 5.9], [7.21, 11.17, 6.07], [2.75, 10.88, 5.46]], "Sr": [[0.78, 2.79, 5.52], [8.54, 5.46, 5.71], [0.42, 9.38, 0.75], [5.7, 10.61, 9.0], [3.58, 7.97, 9.72]], "Zr": [[2.9, 0.85, 10.96], [7.67, 10.51, 0.89], [2.16, 4.93, 11.1], [11.07, 5.63, 2.86], [9.11, 8.26, 3.28], [7.76, 9.12, 6.08], [10.28, 0.02, 3.54], [7.95, 4.01, 1.93], [10.85, 8.68, 8.1], [4.97, 5.02, 2.75], [5.43, 1.58, 2.79], [5.08, 3.39, 5.57]]}}, "density": {"method": "The volume that VASP's r²SCAN+rVV10 gave after the learned potential's quench.", "known_error": "It was 4% from the measured density (root mean square) in 45 oxide glasses and dense films.", "g_per_cm3": 5.89}, "thermal_conductivity": {"method": "Calculated by the harmonic theory of Allen and Feldman, in r²SCAN+rVV10 without spin, by our plane-wave PAW DFT code. That relaxed the cell's atoms again at its volume, to 0.003 eV/Å, and found its force constants by perturbation theory, at 500 eV and Γ. They were interpolated to 4×4×4 wavevectors, with the long-ranged forces of the Born charges. A mode's diffusivity sums its couplings to the others by the heat flux, and we gave that sum's delta function a Gaussian's standard deviation of 1 meV, which is four spacings of the lower half of the modes. The modes have Bose–Einstein statistics, and the structure is frozen at every temperature. Anharmonicity, the long free paths of sound waves, any electrons' heat and a film's interfaces are left out.", "known_error": "It usually reads low, and it failed its check on films. For about 55 bulk oxide glasses at room temperature, it gave a median 0.8 of the measured value, and 0.65 to 1.1 for eight in ten. About a quarter of those were measured as diffusivities, which we multiplied by our own heat capacities. For 19 oxide and nitride films the median was 0.8 too, but that range was 0.5 to 1.6, and it predicted the changes between one laboratory's films no better than assuming none. In–Zn and In–Ga–Zn oxides read 0.45 to 0.75, and no oxide of Hf or Zr could be checked. Other temperatures are nearly unchecked, and the cold values can be much lower still, as Si₃N₄'s was at 100 K.", "at_300_k_w_per_m_k": 0.796, "along_x_y_and_z_at_300_k_w_per_m_k": [0.819, 0.819, 0.75], "by_temperature_w_per_m_k": {"100 K": 0.407, "150 K": 0.556, "200 K": 0.663, "250 K": 0.74, "300 K": 0.796, "400 K": 0.866, "500 K": 0.905, "600 K": 0.928}}, "dielectric_response": {"method": "Perturbation theory in r²SCAN+rVV10 by our DFT code, on a shifted 2×2×2 mesh, with the ions' part from the harmonic modes at Γ. One soft mode can dominate that part in a cell.", "known_error": "These weren't themselves checked against measurements. In 356 oxide cells both constants were a median 2% above those of a method in VASP, whose static constant erred by about 25% against measured oxides. That one was 1.6 to 1.8 times too high for five of nine films with much La or Zr, and only 0.4 to 0.6 of the four highest measured constants, those of Nb₂O₅, SrTa₂O₆, LaLuO₃ and a bismuth borate.", "electronic_dielectric_constant": 4.19, "static_dielectric_constant": 17.2, "mean_born_charges_e": {"Hf": 4.96, "Nb": 5.67, "O": -2.45, "Sr": 2.67, "Zr": 5.07}}, "run_times": ["r²SCAN+rVV10 relaxation, perturbation theory with a field and Allen–Feldman sums in our DFT code (101 atoms): 630 s on 16 vCPUs (AMD EPYC)."]}